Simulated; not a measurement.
{"formula": "C12H12Cl4Cu2N6", "space_group": "C2/c", "property": "band gap", "method": {"name": "HSE06, without phonons or spin–orbit coupling", "program": "dft", "known_error": "In our tests on 44 magnetic insulators of 3d metals, HSE06 missed the measured gap, mostly an edge of absorption, by 0.7 eV on average, and was usually too wide."}, "notes": ["HSE06's band edges were sought on its k-mesh, at points where the ground state's bands lie at or near their edges, and where its own levels pointed to a narrower gap. So a place that symmetry doesn't fix is usually taken from those bands, and is only rough.", "Excitations within a partly filled d shell can absorb light far below this gap.", "Coordinates of k are in the reciprocal axes of the conventional cell.", "The remaining notes are on the crystal's structure and ground state.", "r²SCAN binds monovalent Cu in halides too weakly against divalent Cu and the metal, by 0.3 to 0.5 eV for each Cu atom in our tests against measurement. So it makes the real CuCl, CuBr and CuI unstable, and halides with less Cu too stable.", "r²SCAN+rVV10 can choose the wrong magnetic order, or give one to a crystal that really has none."], "values": {"band_gap_eV": 2.87, "gap_type": "indirect, but nearly direct", "valence_top_at": "Γ", "conduction_bottom_at": "zone-boundary point k = (0.5, 0.5, −0.5)", "least_direct_gap_eV": 2.88, "least_direct_gap_at": "near k = (0.36, 0.38, −0.25)", "sizes_of_the_largest_moments_within_atomic_spheres_μB": {"Cu": 0.68}}, "structure": {"cell": {"a": 15.321, "b": 7.832, "c": 15.164, "beta": 115.75}, "sites": [["Cu", "8f", 0.1318, 0.1683, 0.4071], ["C", "8f", 0.0135, 0.1869, 0.6153], ["C", "8f", 0.0303, 0.2968, 0.0699], ["C", "8f", 0.0494, 0.3414, 0.1709], ["C", "8f", 0.0755, 0.2621, 0.9388], ["C", "8f", 0.0776, 0.1682, 0.5734], ["C", "8f", 0.0974, 0.3212, 0.0326], ["N", "8f", 0.0139, 0.281, 0.2997], ["N", "8f", 0.0556, 0.2189, 0.4822], ["N", "8f", 0.1259, 0.4351, 0.2253], ["H", "8f", 0.035, 0.1392, 0.6888], ["H", "8f", 0.1285, 0.2742, 0.9099], ["H", "8f", 0.1477, 0.1085, 0.6126], ["H", "8f", 0.147, 0.4457, 0.2985], ["H", "8f", 0.1668, 0.3814, 0.0751], ["H", "8f", 0.1767, 0.4663, 0.2019], ["Cl", "8f", 0.1801, 0.0419, 0.3029], ["Cl", "8f", 0.2421, 0.4551, 0.4614]], "relaxed_in": "r²SCAN+rVV10", "starting_structure": "a measured one from the Crystallography Open Database"}, "ground_state": {"method": "r²SCAN+rVV10", "program": "dft", "energy_above_hull_meV_per_atom": 215, "band_gap_eV": 1.23, "magnetic_order": "antiferromagnetic"}, "notes_on_the_results": {"notes": ["The remaining notes are on the crystal's structure and ground state.", "Its volume ends 5% smaller than in the measured structure from which it began. The calculation leaves out thermal and zero-point expansion."]}, "run_times": {"this_property": ["HSE06 single point with band energies (72 atoms, 12 k-points, bands at 7 k-points, spin-polarised): 1.8 min on 32 vCPUs (AMD EPYC)."]}}